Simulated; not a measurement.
{"formula": "Ba6NiPt2", "space_group": "C2/m", "property": "one free layer's structure and bands, and the energy to peel it off the crystal", "method": {"name": "r²SCAN+rVV10", "program": "dft", "known_error": "In our tests its exfoliation energies lay within the wide scatter of measurements for three crystals and 35% under the one measurement for a fourth, and of gapless layers only graphene has been compared, whose work function it put 0.3 eV too low."}, "notes": ["The layer's values leave out spin–orbit coupling.", "The layer was relaxed with about 14 Å of vacuum between its images, keeping its symmetry, and wasn't tested for distortions or unstable vibrations. Its cell is converged to about 0.3% by its stress, with any steps made between relaxations in fixed cells.", "The space group and the ground state are the bulk crystal's, as are the sizes of the errors in the later notes, though their warnings about the method hold for the layer too."], "caution": "Some of these results are doubtful; see the notes after them.", "values": {"exfoliation_energy_meV_per_Å2": 32.7, "exfoliation_energy_meV_per_atom": 193, "layer_band_gap_eV": 0.0, "layer_states_at_fermi_level_per_eV_per_atom": 1.1, "layer_work_function_eV": 2.43, "layer_magnetic_order": "none", "layer_thickness_between_outermost_nuclei_Å": 3.29, "layer_strain_when_freed_percent": {"least": 0.1, "greatest": 0.3}, "layer_spacing_in_the_crystal_Å": 7.36, "shortest_contact_between_layers_Å": 4.79}, "structure": {"free_layer": {"layer_group_in_its_standard_setting": "c2/m11", "cell": {"a": 4.533, "b": 12.004, "gamma": 100.88}, "columns": ["element", "x", "y", "height_Å"], "atoms": [["Ba", 0.2222, 0.4444, -1.645], ["Ba", 0.8899, 0.7799, -1.626], ["Ba", 0.5547, 0.1094, -1.603], ["Ba", 0.4453, 0.8906, 1.603], ["Ba", 0.1101, 0.2201, 1.626], ["Ba", 0.7778, 0.5556, 1.645], ["Ni", 0.0, 0.0, 0.0], ["Pt", 0.3338, 0.6675, -0.002], ["Pt", 0.6662, 0.3325, 0.002]], "relaxed_in": "r²SCAN+rVV10"}, "bulk_crystal": {"cell": {"a": 19.653, "b": 4.526, "c": 9.032, "beta": 103.02}, "sites": [["Ba", "4i", 0.1604, 0, 0.0937], ["Ba", "4i", 0.1712, 0, 0.5697], ["Ba", "4i", 0.4954, 0, 0.7665], ["Ni", "2a", 0, 0, 0], ["Pt", "4i", 0.3338, 0, 0.6686]], "relaxed_in": "r²SCAN+rVV10", "starting_structure": "a calculated one from the Alexandria database"}}, "ground_state": {"method": "r²SCAN+rVV10", "program": "dft", "energy_above_hull_meV_per_atom": 69, "magnetic_order": "none"}, "notes_on_the_results": {"notes": ["Those differ slightly, which adds to the error of any difference between the runs, and can by itself fail a check.", "The shortest contact between the crystal's layers is Ba–Ba, which may be partly a chemical bond, unlike those in the van der Waals crystals of our tests."]}, "run_times": {"this_property": ["r²SCAN+rVV10 single point, 8 runs (9 atoms, 540 k-points): 29 to 63 s each on 16 vCPUs (AMD EPYC), summing to 5.4 min.", "r²SCAN+rVV10 single point, 4 runs (9 atoms, 60 k-points, cell with vacuum): from 42 s to 6.6 min (spin-polarised) on 16 vCPUs (AMD EPYC), summing to 14 min.", "r²SCAN+rVV10 relaxation in a fixed cell, 5 runs (9 atoms, 60 k-points, cell with vacuum): from 91 s (3 steps) to 1.9 min (4 steps) on 16 vCPUs (AMD EPYC), summing to 9.1 min.", "r²SCAN+rVV10 single point with band energies (9 atoms, 60 k-points, bands at 88 k-points, cell with vacuum): 56 s on 16 vCPUs (AMD EPYC).", "Together these used 7.8 vCPU-hours."]}}